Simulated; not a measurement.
{"material": "amorphous SiO₂/largely crystalline HfO₂ with an oxide layer of 75% Po and 25% In", "family": "dipole layers between amorphous silica and largely crystalline hafnia", "design": {"dopant": "Po", "codopant": "In", "share": 25}, "added_cations_1e14_per_cm2": {"In": 1.81, "Po": 5.44}, "method": "Learned potentials made this structure. NEP89 quenched the two films, and PET-MAD relaxed them, and then, with every mass set to 25 u, melted the middle of the stack at 5000 K, held it at 3200 K for 4.5 ps, cooled it to 1400 K in 9 ps and then to 100 K, and relaxed it. r²SCAN at 500 eV (PAW, Γ point, dipole correction) then relaxed it for up to 12 steps, towards 0.12 eV/Å. Atoms tagged 0 stayed where the potentials put them, and those tagged 2 moved as one body. The undoped stacks' and crystalline oxides' values were calculated beforehand in the DFT code, with the same PAW files. A threshold shift is the vacuum step of a blank, which is the same stack with a layer of HfO₂, less this stack's.", "check_against_measurements": "This method missed its check: for six elements, differences between mean shifts were 0.32 V off, where 0.25 was allowed and predicting no change gives 0.44. That supports a large change's direction, and not its size. The other quantities are unchecked. No measured shift was compared for In. No measured shift was compared for Po.", "limits": "There is no silicon channel, gate metal or fixed charge, and the layer was put at the interface by hand. The potentials have no explicit long-range electrostatics. PET-MAD's energies favour large dipoles more than r²SCAN's do, so it probably exaggerates differences between layers. The slab's free faces can set its gap. The melt's height is fixed by an assumed volume for each oxide, which the added thickness mostly repeats.", "note": "This is one small glass. Its step scatters from glass to glass by 0.6 to 1.2 V, depending on the layer, so only the mean of many is a prediction. A state's shares are as the DFT code divides it among the atoms, and another division would give other shares.", "zero_of_the_shifts": "The blank only adds HfO₂ to HfO₂, which should shift nothing, yet its vacuum step lies 0.26 ± 0.05 V from that of the stack with no layer, for an unknown cause. So the zero of these shifts is unsure by about that much, and those from the blank were mostly more negative than the measured ones.", "threshold_shift_of_all_cells_V": {"mean": -0.716, "standard_error": 0.068, "cells": 125, "mean_from_the_stack_with_no_layer": -0.455}, "r2SCAN": {"vacuum_step_hafnia_less_silica_eV": -1.169, "slab_gap_eV": 3.542, "highest_filled_state_shares": {"Si": 0.0, "O": 0.94, "Hf": 0.03, "Po": 0.03, "In": 0.0}, "lowest_empty_state_shares": {"Si": 0.01, "O": 0.46, "Hf": 0.08, "Po": 0.44, "In": 0.0}, "threshold_shift_V": -0.973, "largest_force_left_eV_per_angstrom": 0.355, "dopants": {"In": {"effective_coordination_number": 4.58, "oxygen_bond_angstrom": 2.101, "share_of_its_oxygens_on_Si": 0.33, "share_of_its_oxygens_on_Hf": 0.44}, "Po": {"effective_coordination_number": 3.88, "oxygen_bond_angstrom": 2.112, "share_of_its_oxygens_on_Si": 0.25, "share_of_its_oxygens_on_Hf": 0.75}}, "Si_O_Si_bridges": 42, "oxygens_on_one_Si": 12, "O_O_bonds": 0}, "structure_from_the_learned_potentials": {"cell_angstrom": [10.5, 10.5, 29.0], "elements": "Si Si O O O Si O Si Si O O Si O O Si O O O O O O Si O O Si Si Si Si O O O Si O O O O Si O Si O O O O O Si O O O Si O O Si O Si O O Si O O O Si O Si O O O O O Si O Si O Hf O Hf O O O O O O O O O Hf Hf Hf Hf O O O O O O O Hf Hf Hf O O O O O Hf Hf O O O O Hf O Hf O O O Hf O Hf Hf O Hf O O Hf O O O O Hf Hf Hf O Hf O O O O O Hf O Hf O O O O Po O Po O O Po O In In O O O O Po Po O O O O O Po O", "tags": "11010011101110000100101101000010011000100000001101111100010111110011101111111111112121212122211211222122222122221212212212121221212111212111122211111111111111111111111", "positions_angstrom": [[3.98, 4.1, 13.672], [5.674, 7.474, 9.399], [6.332, 1.3, 5.093], [9.94, 3.95, 14.29], [5.314, 8.679, 8.3], [4.929, 1.329, 5.946], [0.656, 0.214, 10.014], [8.588, 5.091, 9.985], [0.146, 9.45, 10.947], [9.841, 3.925, 6.82], [5.484, 4.441, 13.081], [5.225, 10.45, 11.309], [1.789, 5.718, 9.669], [1.359, 10.039, 5.339], [8.41, 9.022, 7.287], [3.289, 8.158, 5.52], [5.456, 6.79, 6.316], [7.456, 2.806, 12.299], [3.045, 9.826, 7.532], [9.927, 9.384, 6.858], [4.412, 6.555, 9.907], [8.284, 3.799, 7.281], [0.117, 2.366, 11.37], [9.955, 5.23, 11.008], [10.483, 0.13, 5.984], [9.687, 5.408, 15.059], [7.74, 1.018, 5.867], [6.879, 6.454, 7.01], [4.402, 2.863, 6.026], [0.426, 1.409, 6.855], [9.004, 9.392, 11.264], [3.821, 6.833, 6.299], [3.861, 0.31, 5.256], [3.101, 5.384, 14.108], [4.552, 10.227, 14.926], [8.003, 7.577, 6.682], [0.567, 2.962, 7.246], [3.082, 6.84, 7.777], [0.963, 1.911, 10.127], [7.867, 2.301, 6.854], [8.279, 9.181, 8.879], [9.19, 0.723, 5.113], [6.716, 6.516, 8.63], [3.444, 5.372, 5.672], [4.472, 10.071, 8.306], [1.948, 3.514, 6.672], [2.398, 1.05, 16.238], [4.323, 10.246, 9.933], [2.856, 9.693, 5.902], [5.318, 9.377, 12.54], [7.293, 5.068, 11.007], [3.281, 5.8, 8.969], [6.593, 8.113, 10.578], [5.44, 9.072, 14.155], [8.104, 3.951, 8.873], [0.556, 2.949, 8.864], [3.469, 4.04, 6.622], [0.614, 9.678, 12.495], [7.447, 10.14, 6.649], [8.171, 6.02, 14.937], [6.4, 3.894, 11.8], [6.374, 1.901, 15.757], [0.273, 6.328, 10.038], [9.431, 6.25, 9.029], [3.98, 4.497, 8.127], [5.157, 0.792, 7.48], [0.519, 7.922, 10.428], [6.753, 0.14, 10.73], [3.825, 2.541, 11.269], [7.414, 4.981, 6.586], [7.661, 9.342, 10.353], [7.642, 0.299, 18.098], [7.794, 6.794, 19.712], [10.131, 5.043, 16.594], [7.734, 1.61, 19.783], [5.196, 3.309, 10.773], [9.453, 0.441, 19.926], [5.948, 0.452, 20.042], [7.708, 3.058, 18.352], [7.672, 5.536, 17.997], [9.496, 2.362, 16.524], [9.515, 2.95, 20.192], [2.504, 9.819, 23.899], [5.459, 5.094, 16.559], [2.502, 3.135, 22.373], [2.184, 7.019, 14.647], [6.002, 8.384, 22.379], [9.396, 9.516, 18.481], [4.252, 6.981, 21.893], [3.148, 3.428, 12.429], [9.504, 9.816, 23.904], [7.752, 9.503, 22.086], [2.502, 1.759, 23.846], [7.702, 8.252, 18.281], [5.072, 7.546, 14.702], [4.254, 0.47, 23.47], [9.464, 4.173, 18.353], [4.56, 1.579, 16.129], [2.503, 7.01, 23.848], [0.752, 9.503, 22.083], [0.755, 6.982, 21.892], [8.638, 0.587, 13.967], [0.752, 4.253, 22.08], [6.002, 3.136, 22.373], [7.754, 0.469, 23.472], [2.5, 4.568, 23.9], [7.751, 6.983, 21.892], [2.557, 7.838, 20.196], [4.251, 1.732, 21.889], [7.753, 5.719, 23.472], [0.755, 1.731, 21.888], [9.503, 3.135, 22.373], [9.516, 5.695, 19.74], [6.004, 4.564, 23.902], [6.023, 8.249, 20.294], [4.252, 5.719, 23.474], [7.754, 1.731, 21.889], [6.032, 9.516, 18.628], [0.753, 5.719, 23.471], [9.503, 7.006, 23.846], [0.778, 1.701, 19.678], [4.253, 4.253, 22.085], [9.437, 8.222, 20.227], [9.503, 8.385, 22.377], [0.538, 8.31, 18.212], [4.256, 9.506, 22.082], [9.503, 1.755, 23.842], [4.518, 2.794, 17.917], [2.504, 8.386, 22.376], [4.226, 1.647, 19.64], [0.754, 0.47, 23.469], [6.083, 5.706, 19.964], [4.399, 6.998, 19.758], [2.494, 0.402, 19.402], [6.002, 9.813, 23.907], [0.441, 0.368, 17.952], [9.503, 4.566, 23.9], [2.544, 2.741, 20.273], [6.009, 4.274, 18.484], [5.913, 2.967, 20.199], [0.686, 7.054, 19.759], [6.004, 1.753, 23.84], [7.753, 4.253, 22.083], [6.0, 7.004, 23.848], [7.031, 9.094, 14.638], [6.526, 6.735, 16.132], [4.012, 5.226, 18.854], [9.147, 9.155, 14.269], [3.886, 3.027, 14.897], [9.119, 9.613, 16.24], [2.186, 9.873, 17.543], [1.357, 5.481, 18.816], [9.344, 2.361, 12.908], [8.072, 0.989, 16.056], [2.612, 2.129, 10.252], [1.261, 9.146, 15.21], [0.749, 3.059, 18.209], [4.846, 7.952, 18.06], [2.637, 4.873, 17.424], [0.781, 2.696, 15.694], [4.43, 1.188, 11.986], [2.866, 8.349, 13.345], [2.577, 6.722, 16.598], [4.566, 0.235, 17.831], [0.248, 6.509, 14.473], [2.23, 10.246, 13.777], [0.587, 1.483, 14.116]]}, "structure_after_r2SCAN": {"cell_angstrom": [10.5, 10.5, 29.0], "elements": "Si Si O O O Si O Si Si O O Si O O Si O O O O O O Si O O Si Si Si Si O O O Si O O O O Si O Si O O O O O Si O O O Si O O Si O Si O O Si O O O Si O Si O O O O O Si O Si O Hf O Hf O O O O O O O O O Hf Hf Hf Hf O O O O O O O Hf Hf Hf O O O O O Hf Hf O O O O Hf O Hf O O O Hf O Hf Hf O Hf O O Hf O O O O Hf Hf Hf O Hf O O O O O Hf O Hf O O O O Po O Po O O Po O In In O O O O Po Po O O O O O Po O", "tags": "11010011101110000100101101000010011000100000001101111100010111110011101111111111112121212122211211222122222122221212212212121221212111212111122211111111111111111111111", "positions_angstrom": [[4.026, 4.498, 13.346], [5.686, 7.489, 9.407], [6.332, 1.3, 5.093], [10.047, 4.49, 13.986], [5.314, 8.679, 8.3], [4.929, 1.329, 5.946], [0.69, 0.256, 10.009], [8.621, 5.177, 9.886], [0.119, 9.531, 10.974], [9.841, 3.925, 6.82], [5.564, 4.716, 12.827], [5.27, 10.652, 11.184], [1.808, 5.773, 9.686], [1.359, 10.039, 5.339], [8.41, 9.022, 7.287], [3.289, 8.158, 5.52], [5.456, 6.79, 6.316], [7.547, 3.06, 12.02], [3.045, 9.826, 7.532], [9.927, 9.384, 6.858], [4.429, 6.564, 9.91], [8.284, 3.799, 7.281], [0.429, 2.397, 11.447], [9.962, 5.222, 10.943], [10.483, 0.13, 5.984], [9.947, 6.005, 14.72], [7.74, 1.018, 5.867], [6.879, 6.454, 7.01], [4.402, 2.863, 6.026], [0.426, 1.409, 6.855], [8.959, 9.468, 11.245], [3.821, 6.833, 6.299], [3.861, 0.31, 5.256], [3.262, 5.874, 13.629], [4.463, 10.791, 14.616], [8.003, 7.577, 6.682], [0.567, 2.962, 7.246], [3.082, 6.84, 7.777], [1.067, 1.941, 10.085], [7.867, 2.301, 6.854], [8.279, 9.181, 8.879], [9.19, 0.723, 5.113], [6.716, 6.516, 8.63], [3.444, 5.372, 5.672], [4.472, 10.071, 8.306], [1.948, 3.514, 6.672], [2.516, 1.597, 15.976], [4.295, 10.309, 9.909], [2.856, 9.693, 5.902], [5.482, 9.66, 12.439], [7.317, 5.341, 10.858], [3.299, 5.815, 8.972], [6.578, 8.183, 10.575], [5.348, 9.534, 14.054], [8.104, 3.951, 8.873], [0.556, 2.949, 8.864], [3.469, 4.04, 6.622], [0.473, 9.914, 12.53], [7.447, 10.14, 6.649], [8.499, 6.782, 14.7], [6.453, 4.13, 11.572], [6.456, 2.395, 15.385], [0.302, 6.38, 10.049], [9.496, 6.32, 8.983], [3.98, 4.497, 8.127], [5.157, 0.792, 7.48], [0.489, 7.969, 10.521], [6.764, 0.268, 10.517], [3.912, 2.746, 11.058], [7.414, 4.981, 6.586], [7.629, 9.411, 10.31], [7.817, 0.869, 17.695], [7.948, 7.384, 19.322], [10.386, 5.592, 16.26], [7.898, 2.175, 19.398], [5.274, 3.509, 10.546], [9.607, 1.006, 19.53], [6.144, 0.993, 19.639], [7.83, 3.656, 18.009], [7.706, 6.139, 17.555], [9.545, 3.008, 16.265], [9.708, 3.525, 19.767], [2.678, 10.416, 23.49], [5.49, 5.527, 16.261], [2.676, 3.732, 21.964], [2.563, 7.559, 14.317], [6.175, 8.981, 21.97], [9.582, 10.076, 18.074], [4.426, 7.577, 21.484], [3.22, 3.712, 12.146], [9.677, 10.412, 23.494], [7.926, 10.099, 21.677], [2.675, 2.356, 23.436], [7.902, 8.796, 17.838], [4.794, 8.103, 14.606], [4.428, 1.066, 23.061], [9.623, 4.692, 17.942], [4.648, 2.098, 15.827], [2.676, 7.606, 23.439], [0.926, 10.099, 21.674], [0.929, 7.578, 21.483], [8.479, 0.941, 13.585], [0.926, 4.849, 21.671], [6.176, 3.732, 21.964], [7.927, 1.065, 23.062], [2.674, 5.164, 23.49], [7.925, 7.579, 21.483], [2.747, 8.403, 19.731], [4.425, 2.328, 21.48], [7.927, 6.316, 23.063], [0.929, 2.327, 21.478], [9.676, 3.732, 21.964], [9.629, 6.282, 19.265], [6.178, 5.16, 23.493], [6.177, 8.838, 19.866], [4.426, 6.316, 23.065], [7.928, 2.328, 21.479], [6.245, 10.085, 18.196], [0.927, 6.315, 23.062], [9.677, 7.602, 23.437], [0.975, 2.237, 19.299], [4.427, 4.85, 21.676], [9.6, 8.792, 19.817], [9.676, 8.982, 21.968], [0.712, 8.846, 17.806], [4.43, 10.102, 21.673], [9.676, 2.352, 23.432], [4.649, 3.281, 17.607], [2.678, 8.982, 21.967], [4.353, 2.142, 19.314], [0.927, 1.066, 23.06], [6.262, 6.266, 19.624], [4.583, 7.537, 19.369], [2.66, 0.948, 19.097], [6.176, 10.41, 23.498], [0.631, 0.895, 17.583], [9.677, 5.162, 23.491], [2.711, 3.341, 19.861], [6.107, 4.794, 18.174], [6.069, 3.51, 19.834], [0.851, 7.6, 19.359], [6.178, 2.35, 23.431], [7.927, 4.85, 21.674], [6.174, 7.601, 23.439], [6.89, 9.532, 14.688], [6.557, 7.183, 15.947], [4.148, 5.751, 18.563], [8.94, 9.531, 13.996], [3.858, 3.548, 14.647], [9.332, 10.186, 15.852], [2.347, 10.358, 17.187], [1.526, 5.968, 18.554], [9.43, 2.802, 12.715], [8.22, 1.568, 15.664], [2.718, 2.196, 10.085], [1.739, 9.587, 15.118], [0.937, 3.579, 17.784], [5.233, 8.322, 17.576], [2.779, 5.356, 17.149], [0.864, 3.195, 15.438], [4.533, 1.438, 11.834], [2.906, 8.963, 12.874], [2.748, 7.152, 16.3], [4.717, 0.685, 17.46], [0.604, 7.004, 14.141], [2.214, 10.735, 13.525], [0.395, 1.791, 14.116]]}, "run_times": ["melt and quench of 2 cells with the learned potential PET-MAD, 64 runs (167 atoms): 2,156 to 4,934 s each on 4 vCPUs (AMD EPYC, Intel Xeon).", "r²SCAN relaxation, 125 runs (167 atoms): 555 to 2,486 s each on 16 vCPUs (AMD EPYC, Intel Xeon).", "HSE06 single point, 4 runs (167 atoms): 668 to 1,699 s each on 16 vCPUs (AMD EPYC, Intel Xeon)."]}